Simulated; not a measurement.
{"formula": "Bi2MgO6", "space_group": "P4_2/mnm", "property": "surface energy and band edges", "of": {"face": "(2 0 1)", "termination": "O, with Bi at 0.12 Å, O at 0.26 Å, O at 0.40 Å and Mg at 0.52 Å beneath it as cut"}, "method": {"name": "r²SCAN on a slab, with HSE06 for the band edges that are marked so", "program": "dft", "known_error": "In our tests on ten faces, ionisation energies were on average 0.4 eV off in HSE06 and 0.8 in r²SCAN, and up to 1.1 and 1.7 too low (MgO), and seven faces' affinities 0.3 and 0.4 eV off on average, and up to 0.9 and 1.2; the surface energy is untested."}, "notes": ["The band edges given are the crystal's own.", "The surface stress is rough: in our test on one face of a metal, it went from 0.8 to 1.9 N/m with the mesh and the thickness.", "The cut parts a slightly buckled plane of atoms, and a face that ends in the whole plane can have very different values.", "The cut breaks 12.3 Bi–O (2.10 to 2.11 Å) and 4.1 Mg–O (2.08 to 2.09 Å) bonds per nm², for the two new faces together.", "The slab is bare and stoichiometric. A learned potential (PET-OMat) chose its cut and starting positions, from which r²SCAN relaxed it, with its middle held. A reconstruction may have been missed.", "The remaining notes are on the crystal's structure and ground state.", "The ground state's two gaps alone don't show whether spin–orbit coupling has inverted the bands."], "caution": "Some of these results are doubtful; see the notes after them.", "structure": {"cell": {"a": 4.843, "c": 9.762}, "sites": [["Bi", "4e", 0, 0, 0.333], ["Mg", "2a", 0, 0, 0], ["O", "4f", 0.3035, 0.3035, 0], ["O", "8j", 0.3075, 0.3075, 0.3344]], "relaxed_in": "r²SCAN", "starting_structure": "a calculated one from the Materials Project", "slab": {"atoms": 144, "thickness_A": 18.8, "surface_cell": {"a": 4.84, "b": 20.11, "gamma": 90.0}}}, "values": {"surface_energy_J_per_m2": 1.03, "ionisation_energy_eV": 6.39, "electron_affinity_eV": 6.29, "ionisation_energy_hse06_eV": 7.41, "electron_affinity_hse06_eV": 6.37, "work_function_eV": 5.46, "gap_at_face_eV": 0.0, "tensile_surface_stress_averaged_over_directions_N_per_m": -0.7, "outer_atoms_move_out_from_slab_middle_A": {"O": 0.1}}, "ground_state": {"method": "r²SCAN", "program": "dft", "energy_above_hull_meV_per_atom": 14, "magnetic_order": "none"}, "notes_on_the_results": {"notes": ["Relaxing forms new O–O bonds of 1.36 Å.", "It moves O atoms by up to 2.3 Å, so the values are of a face that has rearranged, and may no longer end as it was cut.", "The face has states of its own at the Fermi level. Moments or a larger reconstruction could open a gap and lower the energy.", "In the slab's middle the Fermi level lies 0.8 eV above the crystal's gap. In a thick crystal, charge would pass between the face and the inside and bend the bands, so the ionisation energy and the affinity may be too high by about as much.", "HSE06 was run on a mesh that is coarse for a slab with no gap, so its band edges are less sure.", "The values leave out spin–orbit coupling, which takes the crystal's gap from 0.10 to 0.14 eV, and can move both band edges. If it inverts the bands, the real face may have states that cross the gap.", "The remaining notes are on the crystal's structure and ground state.", "In r²SCAN, a gap as narrow as this crystal's is often half the real one, or less."]}, "run_times": {"this_property": ["The learned potential PET-OMat, first guess at the structure, which DFT may not use (18 atoms): 12 s on 4 vCPUs (Intel Xeon).", "The learned potential PET-OMat, screening and relaxations of candidate slabs, 3 runs (at most 128 atoms): from 91 s (1 face) to 5.6 min (13 faces) on 16 vCPUs, summing to 9.4 min.", "r²SCAN relaxation in a fixed cell, 7 runs (cell with vacuum): from 2.0 min (54 atoms, 12 k-points, 5 steps) to 2.9 h (144 atoms, 16 k-points, 9 steps) on 16 vCPUs, summing to 4.4 h.", "r²SCAN single point, 8 runs: from 19 s (54 atoms, 15 k-points, cell with vacuum) to 71 min (144 atoms, 36 k-points, cell with vacuum) on 16 vCPUs (AMD EPYC), summing to 85 min.", "r²SCAN single point, 4 runs: from 12 s (18 atoms, 150 k-points) to 2.2 min (54 atoms, 8 k-points, cell with vacuum) on 4 vCPUs (AMD EPYC), summing to 3.6 min.", "HSE06 single point, 3 runs: from 22 s (18 atoms, 64 k-points) to 18 min (54 atoms, 8 k-points, cell with vacuum) on 16 vCPUs (AMD EPYC), summing to 28 min.", "HSE06 single point (90 atoms, 5 k-points, cell with vacuum): 4.4 h on 32 vCPUs (Intel Xeon).", "r²SCAN single point with band energies, 2 runs (18 atoms, bands at 1 k-point): 9 s (64 k-points) and 12 s (72 k-points) on 4 vCPUs (AMD EPYC).", "r²SCAN single point with band energies, 2 runs (90 atoms, cell with vacuum): 2.8 min (15 k-points, bands at 14 k-points) and 5.9 min (18 k-points, bands at 18 k-points) on 16 vCPUs (AMD EPYC).", "Together these used 246 vCPU-hours.", "These runs were for 3 cuts of its faces together."]}}